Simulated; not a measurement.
{"formula": "ErAuPb", "space_group": "F-43m", "property": "phonon spectrum", "method": {"name": "harmonic phonons by finite displacements in r²SCAN", "program": "Our DFT code for the forces and phonopy 4.13 for the interpolation, with our own scripts for the force constants and sums", "known_error": "In our tests on crystals that r²SCAN makes metals without moments, the entropy at 298 K was typically 2% from the measured one and at worst 13% too low (13 crystals), the highest optical frequency at Γ, without any longitudinal shift, typically 4% and at worst 14% (14), and the zone's boundary wasn't tested."}, "notes": ["The force constants are from frozen waves at 6 distinct wavevectors, on a superlattice that is at least 13 Å across.", "The electrons are smeared by 0.15 eV, which weakens any anomaly that comes from the Fermi surface.", "The sums over the modes are given whether or not the crystal survives to each temperature, and leave out anharmonicity, thermal expansion and the electrons' part.", "The sums also lack the part of the 4f electrons that are held in the core.", "The k-points can move a metal's low modes far: in our tests a denser mesh raised one by half in one metal, and made a large imaginary one real in another.", "An instability that the Fermi surface causes between the calculated wavevectors could be missed, as could a weak one to a uniform strain.", "The Debye temperature is that of a Debye spectrum with the same mean frequency, and can lie far from the usual one, which rests on the sound waves.", "The dispersion's lines are in the reciprocal axes of the conventional cell, and run from Γ up to the wave that doubles the primitive cell. A point with * is interpolated, which is least sure for the lowest branches, and can make a real mode imaginary.", "The vibrations are calculated without spin–orbit coupling, which can shift them with such heavy atoms.", "Our tests of these vibrations against measurement had no crystal with a partly filled 4f shell in the core.", "The remaining notes are on the crystal's structure and ground state.", "Er is calculated as trivalent, with its 4f electrons held in the core, so their moment and levels are left out. Its PAW file is pslibrary's, regenerated with an added f projector that was set by agreement with VASP.", "The ground state's values with spin–orbit coupling are our DFT code's without it, plus the changes that VASP finds in r²SCAN, since our DFT code can't add it with our PAW files that hold 4f electrons in the core."], "caution": "Some of these results are doubtful; see the notes after them.", "values": {"has_imaginary_modes": false, "highest_frequency_cm-1": 137, "optical_frequencies_at_gamma_cm-1": [110, 110, 110, 123, 123, 123], "frequencies_at_zone_boundary_cm-1": {"L": [49, 49, 79, 96, 96, 112, 128, 129, 129], "X": [64, 64, 75, 80, 80, 100, 129, 137, 137]}, "dispersion_cm-1": {"(ζ, 0, 0)": {"ζ = 0": [0, 0, 0, 110, 110, 110, 123, 123, 123], "ζ = 1/4*": [22, 22, 39, 106, 106, 106, 125, 128, 128], "ζ = 1/2": [40, 40, 72, 95, 98, 98, 127, 133, 133], "ζ = 3/4*": [55, 55, 81, 88, 88, 93, 128, 136, 136], "ζ = 1": [64, 64, 75, 80, 80, 100, 129, 137, 137]}, "(ζ, ζ, 0)": {"ζ = 0": [0, 0, 0, 110, 110, 110, 123, 123, 123], "ζ = 1/4*": [27, 31, 55, 100, 104, 106, 125, 128, 130], "ζ = 1/2": [49, 55, 81, 85, 95, 108, 127, 128, 134], "ζ = 3/4*": [62, 69, 74, 76, 84, 111, 128, 133, 134], "ζ = 1": [64, 64, 75, 80, 80, 100, 129, 137, 137]}, "(ζ, ζ, ζ)": {"ζ = 0": [0, 0, 0, 110, 110, 110, 123, 123, 123], "ζ = 1/8*": [17, 17, 36, 105, 108, 108, 125, 125, 127], "ζ = 1/4*": [33, 33, 68, 97, 104, 104, 127, 127, 132], "ζ = 3/8*": [44, 44, 81, 98, 98, 101, 129, 129, 132], "ζ = 1/2": [49, 49, 79, 96, 96, 112, 128, 129, 129]}}, "density_of_states": {"bin_width_cm-1": 10, "percent_of_modes": [0, 0, 1, 2, 5, 9, 6, 10, 12, 9, 8, 4, 16, 18]}, "mean_frequency_cm-1": 95, "mean_frequency_by_element_cm-1": {"Er": 101, "Au": 93, "Pb": 92}, "debye_temperature_of_the_mean_frequency_K": 183, "widest_gap_cm-1": 0, "zero_point_energy_meV_per_atom": 17.7, "vibrational_free_energy_meV_per_atom": {"50 K": 16, "100 K": 9, "200 K": -22, "298 K": -64, "600 K": -239, "1000 K": -531}, "vibrational_entropy_J_per_K_mol_atoms": {"50 K": 8.3, "100 K": 20.8, "200 K": 36.6, "298 K": 46.2, "600 K": 63.5, "1000 K": 76.2}, "isochoric_heat_capacity_J_per_K_mol_atoms": {"50 K": 14.0, "100 K": 21.2, "200 K": 23.9, "298 K": 24.5, "600 K": 24.8, "1000 K": 24.9}, "isochoric_specific_heat_at_298_K_J_per_g_K": 0.128, "mean_on_site_force_constant_N_per_m": {"Er": 109, "Au": 112, "Pb": 113}, "rms_displacement_along_one_axis_at_298_K_Å": {"Er": 0.084, "Au": 0.089, "Pb": 0.084}, "rms_displacement_along_one_axis_at_0_K_Å": {"Er": 0.034, "Au": 0.033, "Pb": 0.032}}, "structure": {"cell": {"a": 6.739}, "sites": [["Er", "4a", 0, 0, 0], ["Au", "4c", 0.25, 0.25, 0.25], ["Pb", "4b", 0.5, 0.5, 0.5]], "relaxed_in": "r²SCAN", "starting_structure": "a measured one from the Crystallography Open Database"}, "ground_state": {"method": "r²SCAN", "program": "our DFT code", "energy_above_hull_meV_per_atom": 0, "magnetic_order_without_4f_moments": "none"}, "notes_on_the_results": {"notes": ["The zone's boundary is listed only where a wave doubles the cell. The softest mode there has 49% of its kinetic energy on Au, 28% on Pb and 23% on Er, and moves the atoms mostly across the wavevector. Au moves furthest.", "The spectrum has no gap wider than 6 cm⁻¹.", "It's calculated as a metal, without LO–TO splitting, so if the real crystal has a gap, the top of each band of modes may be too low.", "The remaining notes are on the crystal's structure and ground state.", "The ground state's bands, in r²SCAN, touch or overlap only slightly, and that functional can close a real gap."]}, "run_times": {"this_property": ["Our DFT code, r²SCAN single point (3 atoms, 12×12×12 k-mesh): 33 s on 4 vCPUs (Intel Xeon).", "Our DFT code, r²SCAN single point, 14 runs: from 28 s (3 atoms, 12×12×12 k-mesh) to 3.1 min (12 atoms, 432 k-points) on 16 vCPUs, summing to 22 min.", "phonopy, phonon spectrum and thermal properties from given force constants (3 atoms): 1 s on 4 vCPUs (Intel Xeon).", "phonopy, phonon density of states from given force constants (3 atoms): 1 s on 4 vCPUs (Intel Xeon).", "phonopy, phonon dispersion from given force constants (3 atoms): 1 s on 4 vCPUs (Intel Xeon).", "Together these used 6.0 vCPU-hours."]}}